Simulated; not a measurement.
{"formula": "InTeS", "space_group": "P2_1/c", "property": "surface energy and band edges", "of": {"face": "(0 1 0)", "termination": "half a plane of S, with InTe at 0.35 Å beneath it as cut"}, "method": {"name": "r²SCAN+rVV10 on a slab, with HSE06 for the band edges that are marked so", "program": "dft", "known_error": "In our tests on ten faces, ionisation energies were on average 0.4 eV off in HSE06 and 0.8 in r²SCAN, and up to 1.1 and 1.7 too low (MgO), and seven faces' affinities 0.3 and 0.4 eV off on average, and up to 0.9 and 1.2; the surface energy is untested."}, "notes": ["The cut leaves half of one plane on each side, and a face that ends in a whole plane can have very different values.", "The cut breaks 6.8 In–S (2.53 to 2.60 Å) and 3.4 In–Te (2.73 Å) bonds per nm², besides 3.4 In–S (3.23 Å) contacts, for the two new faces together.", "The slab is bare and stoichiometric. A learned potential (PET-OMat) chose its cut and starting positions, from which r²SCAN+rVV10 relaxed it, with its middle held. A reconstruction may have been missed.", "The values leave out spin–orbit coupling."], "caution": "Some of these results are doubtful; see the notes after them.", "values": {"surface_energy_J_per_m2": 0.71, "ionisation_energy_eV": 5.0, "electron_affinity_eV": 4.88, "ionisation_energy_hse06_eV": 5.17, "electron_affinity_hse06_eV": 4.68, "gap_at_face_eV": 0.11, "tensile_surface_stress_averaged_over_directions_N_per_m": 0.0, "outer_atoms_move_out_from_slab_middle_A": {"S": -0.3}}, "structure": {"cell": {"a": 7.084, "b": 5.665, "c": 8.256, "beta": 90.53}, "sites": [["In", "4e", 0.1486, 0.1935, 0.3741], ["Te", "4e", 0.4785, 0.684, 0.6165], ["S", "4e", 0.0533, 0.7498, 0.8772]], "relaxed_in": "r²SCAN+rVV10", "starting_structure": "a calculated one from the Alexandria database", "slab": {"atoms": 36, "thickness_A": 17.0, "surface_cell": {"a": 7.08, "b": 8.26, "gamma": 90.5}}}, "ground_state": {"method": "r²SCAN+rVV10", "program": "dft", "energy_above_hull_meV_per_atom": 58, "magnetic_order": "none"}, "notes_on_the_results": {"notes": ["Relaxing forms new Te–S bonds of 2.38 Å.", "It moves In atoms by up to 1.6 Å, so the values are of a face that has rearranged, and may no longer end as it was cut.", "The surface energy isn't converged with thickness: a thinner slab gives 0.56 J/m².", "The surface stress isn't converged with thickness: a thinner slab gives 0.4 N/m.", "Another cut of this face gives 0.35 J/m².", "The remaining notes are on the crystal's structure and ground state.", "In r²SCAN+rVV10, a gap as narrow as this crystal's is often half the real one, or less."]}, "run_times": {"this_property": ["The learned potential PET-OMat, first guess at the structure, which DFT may not use (12 atoms): 9 s on 4 vCPUs (AMD EPYC).", "The learned potential PET-OMat, screening and relaxations of candidate slabs, 3 runs (at most 128 atoms): from 56 s (1 face) to 5.5 min (12 faces) on 16 vCPUs (AMD EPYC), summing to 7.7 min.", "r²SCAN+rVV10 relaxation in a fixed cell, 2 runs (cell with vacuum, 7 steps): 76 s (72 atoms, 6 k-points) and 2.8 min (48 atoms, 8 k-points) on 16 vCPUs.", "r²SCAN+rVV10 single point, 2 runs (8 k-points, cell with vacuum): 41 s (48 atoms) and 67 s (72 atoms) on 16 vCPUs (AMD EPYC).", "r²SCAN+rVV10 single point, 2 runs (24 atoms): 22 s (48 k-points) and 65 s (64 k-points) on 4 vCPUs.", "r²SCAN+rVV10 relaxation in a fixed cell, 4 runs (cell with vacuum): from 49 s (36 atoms, 16 k-points, 6 steps) to 6.5 min (72 atoms, 8 k-points, 12 steps) on 16 vCPUs, summing to 13 min.", "r²SCAN+rVV10 relaxation in a fixed cell, 2 runs (24 atoms, cell with vacuum): 67 s (16 k-points, 6 steps) and 4.0 min (12 k-points, 8 steps) on 4 vCPUs.", "r²SCAN+rVV10 single point (120 atoms, 8 k-points, cell with vacuum): 7 s on one H100 GPU.", "r²SCAN+rVV10 single point, 5 runs (cell with vacuum): from 20 s (48 atoms, 3 k-points) to 99 s (72 atoms, 8 k-points) on 16 vCPUs (Intel Xeon), summing to 4.2 min.", "r²SCAN+rVV10 single point, 6 runs: from 14 s (12 atoms, 96 k-points) to 55 s (24 atoms, 20 k-points, cell with vacuum) on 4 vCPUs, summing to 3.8 min.", "r²SCAN+rVV10 single point with band energies, 4 runs (cell with vacuum): from 69 s (36 atoms, 20 k-points, bands at 22 k-points) to 6.3 min (120 atoms, 8 k-points, bands at 14 k-points) on 16 vCPUs (Intel Xeon), summing to 14 min.", "r²SCAN+rVV10 single point with band energies, 2 runs (12 atoms, bands at 1 k-point): 10 s (60 k-points) and 23 s (54 k-points) on 4 vCPUs (Intel Xeon).", "HSE06 single point with band energies (12 atoms, 54 k-points, bands at 3 k-points): 43 s on 16 vCPUs (Intel Xeon).", "HSE06 single point, 4 runs (cell with vacuum): from 1.7 min (24 atoms, 9 k-points) to 5.1 min (48 atoms, 3 k-points) on 16 vCPUs (Intel Xeon), summing to 14 min.", "Together these used 17 vCPU-hours and 7 s of an H100.", "These runs were for 4 cuts of its faces together."]}}